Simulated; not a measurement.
{"formula": "Ca6Pb2NF", "space_group": "Fm-3m", "property": "relaxed structure and formation energy", "method": {"name": "r²SCAN", "program": "dft", "known_error": "On compounds other than oxides and halides in our tests, it missed measured formation enthalpies by 0.06 eV per atom and volumes by 1.6% on average. Its competing phases and elements may have used any of our builds. Put on one zero, their energies agreed within 0.13 meV per atom in nine of ten, but about one magnetic run in fifty ended in another state."}, "notes": ["A learned potential took the relaxation's first steps, and DFT finished it. No distortion of lower symmetry was looked for, except any that an order of spins or orbitals brings, so the crystal may be unstable against one.", "The values with spin–orbit coupling rest on a further run, with no atom moved. All the others leave it out.", "The hull is built from a list of measured and predicted phases of these elements, in the same method. Most of those were relaxed by a learned potential and then loosely by DFT, which in a few left the potential's cell as it was.", "Without spin–orbit coupling, which lowers free atoms of Tl, Pb, Bi and Po, the cohesive energy is too high.", "The formation energy is relative to fcc Ca, fcc Pb, N₂ molecules and F₂ molecules.", "Our list of phases has no other structure of this formula, so none was compared.", "Its two gaps alone don't show whether spin–orbit coupling has inverted the bands.", "Without spin–orbit coupling, the gap in r²SCAN of a compound of Pb, Bi or Po can be far wider than the real one, as it is in PbTe and Bi₂Te₃.", "With spin–orbit coupling a gap in r²SCAN is usually too narrow, unless the bands are inverted, so it needn't be nearer the real one than the gap without."], "caution": "Some of these results are doubtful; see the notes after them.", "values": {"formation_energy_eV_per_atom": -1.405, "energy_above_hull_meV_per_atom": 0, "cohesive_energy_eV_per_atom": 3.78, "band_gap_eV": 0.42, "gap_is_direct": true, "least_direct_gap_eV": 0.42, "density_g_per_cm3": 4.81, "volume_Å3_per_atom": 23.73, "magnetic_order": "none", "formation_energy_with_spin_orbit_eV_per_atom": -1.409, "band_gap_with_spin_orbit_eV": 0.09, "least_direct_gap_with_spin_orbit_eV": 0.09, "dimensions_of_bonding": 3, "is_polar": false, "nearest_neighbours_Å": {"Ca–N": 2.36, "Ca–F": 2.55, "Ca–Pb": 3.48}, "neighbours": {"Ca": "1 N at 2.36 Å, 1 F at 2.55 Å (N–Ca–F 180°), 4 Ca at 3.34 Å and 4 Pb at 3.48 Å", "Pb": "12 Ca at 3.48 Å [cuboctahedron]", "N": "6 Ca at 2.36 Å [NCa₆ octahedron]", "F": "6 Ca at 2.55 Å [FCa₆ octahedron]"}, "lowest_mixture_of_other_formulas": [{"formula": "Ca9Pb3N2", "space_group": "P-3m1", "share_of_atoms": 0.7, "formation_energy_eV_per_atom": -0.89, "structure_is_from": "Alexandria"}, {"formula": "CaF2", "space_group": "Fm-3m", "share_of_atoms": 0.15, "formation_energy_eV_per_atom": -4.245, "structure_is_from": "the Materials Project"}, {"formula": "Ca2Pb", "space_group": "Pnma", "share_of_atoms": 0.15, "formation_energy_eV_per_atom": -0.717, "structure_is_from": "the Materials Project"}], "energy_above_that_mixture_meV_per_atom": -37}, "structure": {"cell": {"a": 9.828}, "sites": [["Ca", "24e", 0.2406, 0, 0], ["Pb", "8c", 0.25, 0.25, 0.25], ["N", "4a", 0, 0, 0], ["F", "4b", 0.5, 0.5, 0.5]], "relaxed_in": "r²SCAN", "before_relaxation": {"source": "a calculated one from the Alexandria database", "space_group": "Fm-3m", "cell": {"a": 9.918}, "sites": [["Ca", "24e", 0.2401, 0, 0], ["Pb", "8c", 0.25, 0.25, 0.25], ["N", "4a", 0, 0, 0], ["F", "4b", 0.5, 0.5, 0.5]]}}, "notes_on_the_results": {"notes": ["With a gap as narrow as this crystal's, r²SCAN can put the wrong valley lowest, as it does in Ge.", "The relaxed crystal is itself among the listed phases, one from Alexandria.", "No moments survive from a start with parallel spins.", "The band gap is direct, at Γ."]}, "run_times": {"relaxation_and_ground_state": ["The learned potential PET-MAD, first guess at the structure, which DFT may not use (10 atoms): 9 s on 4 vCPUs (Intel Xeon).", "r²SCAN single point, 3 runs (10 atoms): from 5 s (6×6×6 k-mesh) to 15 s (4×4×4 k-mesh, spin-polarised) on 4 vCPUs, summing to 26 s.", "r²SCAN relaxation (10 atoms, 5×5×5 k-mesh, 4 steps): 16 s on 4 vCPUs (Intel Xeon).", "r²SCAN single point with band energies, 2 runs (10 atoms, 5×5×5 k-mesh): 8 s (bands at 29 k-points) and 9 s (bands at 2 k-points) on 4 vCPUs.", "r²SCAN+SOC single point with band energies (10 atoms, 4×4×4 k-mesh, bands at 7 k-points): 17 s on 4 vCPUs (Intel Xeon).", "r²SCAN+SOC single point with band energies (10 atoms, 4×4×4 k-mesh, with a search for the band edges over many further k-points): 6 s on 16 vCPUs (AMD EPYC).", "Together these used 7.3 vCPU-minutes."]}}